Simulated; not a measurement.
{"formula": "NiSnF4", "space_group": "C2", "property": "Mössbauer parameters", "of": {"nucleus": "119Sn"}, "method": {"name": "r²SCAN+rVV10", "program": "dft", "known_error": "In our tests its isomer shifts missed 27 measured ones by 0.12 mm/s on average, and its splittings were typically a quarter off, and too large for tin(II)."}, "notes": ["The parameters are for atoms at rest. Velocities are for the γ ray of 23.87 keV. They are calculated without the U, on the structure and in the magnetic order that r²SCAN+U+rVV10 gave. The splitting has the sign of eQVzz, for the excited level's tabulated quadrupole moment Q of −132 mb (Stone, IAEA, INDC(NDS)-0833, 2021).", "The hyperfine field rests on the calculated magnetic order, leaves out its orbital and dipolar parts, and isn't given as a value. At Sb in Pd₂MnSb it was 15% too large (Phys. Rev. C 13, OSTI 7362589).", "The isomer shift is against CaSnO₃ or SnO₂, from the density at the nucleus by a straight line that is fitted to the measured shifts of 27 sites. How well it ranks similar crystals hasn't been tested.", "Spin–orbit coupling is left out, which can move the gradients at and beside Sn. In our tests it moved some heavy elements' by next to nothing, and Bi's in Bi₂Se₃ by over half.", "The gradients are those of the magnetic state, whose order, uneven filling of the orbitals or slight distortion can give a site a gradient or an asymmetry that the structure's symmetry forbids.", "The remaining notes are on the crystal's structure and ground state.", "In our tests on five chlorides and bromides, the gap in r²SCAN with a U was up to 1.5 eV too narrow. We have tested no fluoride, whose gap may be several eV too narrow.", "r²SCAN+U+rVV10 can choose the wrong magnetic order, or give one to a crystal that really has none."], "caution": "The crystal's structure or ground state is in some doubt; see the notes after the results.", "structure": {"cell": {"a": 13.128, "b": 5.446, "c": 4.887, "beta": 109.1}, "sites": [["Ni", "2a", 0, 0, 0], ["Ni", "2b", 0, 0.4713, 0.5], ["Sn", "4c", 0.2127, 0.6195, 0.237], ["F", "4c", 0.057, 0.7301, 0.2949], ["F", "4c", 0.0661, 0.2432, 0.2983], ["F", "4c", 0.1403, 0.455, 0.8318], ["F", "4c", 0.1515, 0.9372, 0.9743]], "relaxed_in": "r²SCAN+U+rVV10 (U = 2.4 eV on Ni)", "starting_structure": "a calculated one from the Alexandria database"}, "values": {"sites": {"Sn": {"isomer_shift_mm_per_s": 3.61, "quadrupole_splitting_mm_per_s": 1.75, "Vzz_1e21_V_per_m2": -20.4, "asymmetry": 0.49, "Vzz_axis": "at 43° to its shortest bond (to F)", "contact_hyperfine_field_T": null}}}, "ground_state": {"method": "r²SCAN+U+rVV10", "program": "dft", "energy_above_hull_meV_per_atom": 47, "magnetic_order": "ferrimagnetic"}, "notes_on_the_results": {"notes": ["At Sn the calculation gives a contact hyperfine field of size 2.1 T.", "By Löwdin's projections, Sn's valence shell holds 1.76 s and 1.12 p electrons, of which the p orbital along the axis of Vzz holds 0.48 electrons, and the two across it 0.32 each on average. These counts move charge from anions to cations, so they compare only between sites with like neighbours, and to about 0.03 electron. In our tests an imbalance of under 0.2 electron followed the gradient poorly. In a few test crystals an s electron was worth about +3.6 mm/s of shift, and a p electron −0.4.", "The remaining notes are on the crystal's structure and ground state.", "Another structure of this formula, one from Alexandria in space group P-1, lies 31 meV per atom below the crystal.", "Its opposed Ni moments are equal, as in an antiferromagnet, and it counts as ferrimagnetic only because no symmetry relates their sites."]}, "run_times": {"this_property": ["r²SCAN+rVV10 single point (12 atoms, 60 k-points, spin-polarised): 22 s on 4 vCPUs (AMD EPYC).", "r²SCAN+rVV10 single point (12 atoms, 243 k-points, spin-polarised): 14 s on 16 vCPUs (AMD EPYC).", "r²SCAN+rVV10 single point with electric field gradients (12 atoms, 243 k-points, spin-polarised): 42 s on 16 vCPUs (AMD EPYC).", "r²SCAN+rVV10 single point (12 atoms, 243 k-points, spin-polarised): 40 s on 16 vCPUs (AMD EPYC).", "Together these used 27 vCPU-minutes."]}}